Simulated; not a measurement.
{"formula": "NiPt", "space_group": "I4/mmm", "property": "magnetic moments under pressure", "method": {"name": "r²SCAN, from cells of slightly less and more volume with the shape and atoms relaxed, at 0 K", "program": "dft", "known_error": "In our tests of r²SCAN on three strongly magnetic metals, the net moment's fall with pressure was within 12% of the measured one in two of them, but three times too small in YFe₂, and in 29 crystals whose d ln m/d ln V was 1 or more, another meta-GGA found no magnetic order in half, and typically differed by a factor of two in the rest."}, "notes": ["The values leave out spin–orbit coupling.", "The remaining notes are on the crystal's structure and ground state.", "r²SCAN can give a metal moments that are too large, or that the real one lacks, and can choose the wrong order."], "caution": "The crystal's structure or ground state is in some doubt; see the notes after the results.", "structure": {"cell": {"a": 3.774, "c": 14.761}, "sites": [["Ni", "4d", 0, 0.5, 0.25], ["Ni", "4e", 0, 0, 0.1337], ["Pt", "4c", 0, 0.5, 0], ["Pt", "4e", 0, 0, 0.3639]], "relaxed_in": "r²SCAN", "starting_structure": "a calculated one from the Alexandria database"}, "values": {"log_moment_slope_with_log_volume": 0.69, "hydrostatic_bulk_modulus_GPa": 237}, "ground_state": {"method": "r²SCAN", "program": "dft", "energy_above_hull_meV_per_atom": 51, "magnetic_order": "ferromagnetic"}, "notes_on_the_results": {"notes": ["With 2% less and more volume (steps of 0.02 in ln V), and the shape and atoms relaxed, in the same magnetic order, the pressure changes by +4.99 and −4.50 GPa, which is a bulk modulus of 237 GPa. Each 1% of volume changes a by 0.32% and c by 0.37%.", "The integral of the spin density's size, which is 0.69 μB per atom, changes by −1.42% when squeezed and by +1.33% when stretched, so d ln m/d ln V is 0.69. The net moment changes by −0.013 and +0.012 μB per formula unit.", "The remaining notes are on the crystal's structure and ground state.", "The crystal lies 51 meV per atom above another structure of this formula, one from the Materials Project in space group P4/mmm."]}, "run_times": {"this_property": ["r²SCAN relaxation in a fixed cell, 7 runs (8 atoms, 972 k-points, spin-polarised): from 12 s (1 step) to 24 s (3 steps) on 16 vCPUs, summing to 1.9 min."]}}